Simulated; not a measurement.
{"formula": "Sc3Ag2Zn", "space_group": "P4/mmm", "property": "plasma frequency and Fermi velocity", "method": {"name": "r²SCAN", "program": "The DFT code and BoltzTraP2 26.3.1", "known_error": "In our tests on 28 metals, its plasma frequencies missed the measured ones by 13% in the median and were mostly too high, most of all in the magnets Fe and FeSn, at 1.7 and 2.6 times the measured."}, "notes": ["BoltzTraP2 interpolated the bands from 424 irreducible k-points. The sums over the Fermi surface are at 300 K, without spin–orbit coupling. The plasma frequency is Drude's, unscreened. All electrons are taken to have one mean free path λ, which isn't calculated. Correlations that make electrons heavier are left out."], "values": {"plasma_frequency_eV": 4.49, "rms_fermi_velocity_1e5_m_per_s": 4.62, "resistivity_times_mean_free_path_1e-16_ohm_m2": 11.6, "lowest_plasma_frequency_eV": 4.45, "highest_plasma_frequency_eV": 4.51, "resistivity_times_mean_free_path_along_best_axis_1e-16_ohm_m2": 11.4, "resistivity_times_mean_free_path_along_worst_axis_1e-16_ohm_m2": 12.1}, "structure": {"cell": {"a": 3.385, "c": 10.175}, "sites": [["Sc", "1a", 0, 0, 0], ["Sc", "2g", 0, 0, 0.3399], ["Ag", "2h", 0.5, 0.5, 0.172], ["Zn", "1d", 0.5, 0.5, 0.5]], "relaxed_in": "r²SCAN", "starting_structure": "a calculated one from the Alexandria database"}, "ground_state": {"method": "r²SCAN", "program": "dft", "energy_above_hull_meV_per_atom": 0, "magnetic_order": "none"}, "notes_on_the_results": {"notes": ["The plasma frequency is 4.51 eV in the ab plane and 4.45 along c, with a root mean square of 4.49. On their own k-mesh, these sums have 0.70 states per eV and atom at the Fermi level.", "The resistivity times λ is 11.4 × 10⁻¹⁶ Ω m² in the ab plane and 12.1 along c, with a harmonic mean of 11.6."]}, "run_times": {"this_property": ["r²SCAN single point with band energies, 2 runs (6 atoms, 384 k-points): 10 s (bands at 72 k-points) and 13 s (bands at 180 k-points) on 4 vCPUs (AMD EPYC).", "r²SCAN single point with band energies, 3 runs (6 atoms, 384 k-points): from 7 s to 8 s (both of those: bands at 320 k-points) on 16 vCPUs (AMD EPYC), summing to 23 s.", "BoltzTraP2, band interpolation and Boltzmann transport, 3 runs (6 atoms, 5 bands): from 7 s (72 irreducible k-points) to 11 s (424 irreducible k-points) on 4 vCPUs (AMD EPYC), summing to 27 s.", "Together these used 9.5 vCPU-minutes."]}}